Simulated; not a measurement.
{"formula": "Cs2SiSe4", "space_group": "C2/m", "property": "relaxed structure and formation energy", "method": {"name": "r²SCAN+rVV10", "program": "dft", "known_error": "On compounds with a large volume per atom in our tests, it missed measured formation enthalpies by 0.06 eV per atom and volumes by 1.7% on average. Its competing phases and elements may have used one too. Put on one zero, their energies agreed within 0.13 meV per atom in nine of ten, but about one magnetic run in fifty ended in another state."}, "notes": ["A learned potential took the relaxation's first steps, and DFT finished it. No distortion of lower symmetry was looked for, except any that an order of spins or orbitals brings, so the crystal may be unstable against one.", "The hull is built from a list of measured and predicted phases of these elements, in the same method. Most of those were relaxed by a learned potential and then loosely by DFT, which in a few left the potential's cell as it was.", "A label such as Cs1 counts that element's sites, in the structure's order.", "The formation energy is relative to bcc Cs, diamond Si and trigonal Se.", "Our list of phases has no other structure of this formula, so none was compared.", "The gap in r²SCAN+rVV10 is typically 20 to 30% too narrow, by our tests."], "structure": {"cell": {"a": 15.162, "b": 7.577, "c": 10.027, "beta": 121.97}, "sites": [["Cs", "4i", 0.0878, 0, 0.3522], ["Cs", "4i", 0.3407, 0, 0.2186], ["Si", "4i", 0.3435, 0, 0.7997], ["Se", "4i", 0.1869, 0, 0.7687], ["Se", "4i", 0.3731, 0, 0.6072], ["Se", "8j", 0.0887, 0.2554, 0.0361]], "relaxed_in": "r²SCAN+rVV10", "before_relaxation": {"source": "a measured one from the Crystallography Open Database", "space_group": "C2/m", "cell": {"a": 15.148, "b": 7.599, "c": 10.057, "beta": 121.83}, "sites": [["Cs", "4i", 0.0884, 0, 0.3538], ["Cs", "4i", 0.3404, 0, 0.2186], ["Si", "4i", 0.3447, 0, 0.8018], ["Se", "4i", 0.1879, 0, 0.7684], ["Se", "4i", 0.3742, 0, 0.6108], ["Se", "8j", 0.0878, 0.2569, 0.0352]]}}, "values": {"formation_energy_eV_per_atom": -1.047, "energy_above_hull_meV_per_atom": 0, "cohesive_energy_eV_per_atom": 3.5, "band_gap_eV": 2.24, "gap_is_direct": false, "least_direct_gap_eV": 2.25, "density_g_per_cm3": 4.14, "volume_Å3_per_atom": 34.9, "magnetic_order": "none", "dimensions_of_bonding": 3, "is_polar": false, "nearest_neighbours_Å": {"Si–Se": 2.2, "Cs–Se": 3.61}, "neighbours": {"Cs1": "9 Se at 3.61 to 3.88 Å", "Cs2": "9 Se at 3.66 to 3.83 Å", "Si": "4 Se (1 at 2.20, 1 at 2.22 and 2 at 2.33 Å) [SiSe₄ tetrahedron, angles 98 to 125°]", "Se1": "1 Si at 2.22 Å and 5 Cs at 3.61 to 3.83 Å", "Se2": "1 Si at 2.20 Å and 5 Cs at 3.66 to 3.82 Å", "Se3": "1 Si at 2.33 Å, 1 Se at 2.39 Å (Si–Se–Se 103°) and 4 Cs at 3.72 to 3.88 Å"}, "lowest_mixture_of_other_formulas": [{"formula": "Cs2SiSe3", "space_group": "C2/m", "share_of_atoms": 0.612, "formation_energy_eV_per_atom": -1.188, "structure_is_by_analogy": true}, {"formula": "CsSe4", "space_group": "Pbcm", "share_of_atoms": 0.204, "formation_energy_eV_per_atom": -0.534, "structure_is_from": "the Materials Project"}, {"formula": "Cs2Si2Se5", "space_group": "C2/c", "share_of_atoms": 0.184, "formation_energy_eV_per_atom": -1.002, "structure_is_from": "the Materials Project"}], "energy_above_that_mixture_meV_per_atom": -26}, "measured": ["Measured at 298 K: a = 15.148 Å, b = 7.599 Å, c = 10.057 Å and β = 121.83° (Chan et al., Zeitschrift für Kristallographie - New Crystal Structures 220, 12, 2005; COD 8102891). The relaxed volume is 0.7% smaller. In the measured cell, the relaxed fractional coordinates put every atom within 0.04 Å of its measured place.", "Measured: volume 35.12 Å³/atom (298 K, diffraction)."], "notes_on_the_results": {"notes": ["The relaxed crystal is itself among the listed phases, one from the Materials Project, and the Materials Project or the COD lists a sample in its space group.", "No moments survive from a start with parallel spins.", "The band gap is indirect, from the zone-boundary point k = (1, 0, 0) to the zone-boundary point k = (1, 0, −0.5). The least direct gap lies at the zone-boundary point k = (1, 0, −0.5). Here k is in the reciprocal axes of the conventional cell."]}, "run_times": {"relaxation_and_ground_state": ["r²SCAN+rVV10 single point, 2 runs (14 atoms): 10 s (24 k-points, spin-polarised) and 13 s (96 k-points) on 16 vCPUs (AMD EPYC).", "r²SCAN+rVV10 relaxation (14 atoms, 24 k-points, 10 steps): 16 s on 16 vCPUs (AMD EPYC).", "r²SCAN+rVV10 single point with band energies, 2 runs (14 atoms, 24 k-points): 11 s (bands at 32 k-points) and 15 s (bands at 60 k-points) on 16 vCPUs (AMD EPYC).", "r²SCAN+rVV10 single point with band energies (14 atoms, 24 k-points, bands at 10 k-points): 17 s on 4 vCPUs (AMD EPYC).", "Together these used 18 vCPU-minutes."]}}